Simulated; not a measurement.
{"formula": "Si3N4", "space_group": "P6_3/m", "property": "point defect", "of": {"defect": "B on N's site", "site": ["N", "2c", "1/3", "2/3", 0.25]}, "method": {"name": "r²SCAN supercell at one k-point, searched from several starting structures in PBEsol, corrected for its size, and set against HSE06's band edges, with the energies of the states that are stable or nearly so from a larger supercell of 168 atoms", "program": "VASP 6.6.1, with our DFT code for the band edges and the permittivity, and pydefect 0.10.1 for the correction", "known_error": "This sort of defect wasn't checked systematically, but donors' levels deeper than 0.1 eV were 0.4 eV from measured ones on average, and anion vacancies' 0.6 eV; formation energies were 0.5 eV off for Schottky and Frenkel pairs, nearly all in halides, and a like calculation of neutral oxygen vacancies was 0.8 eV off; those tests had no larger supercell."}, "notes": ["The remaining notes are on the crystal's structure and ground state.", "The gap in r²SCAN is typically 20 to 30% too narrow, by our tests."], "structure": {"cell": {"a": 7.606, "c": 2.906}, "sites": [["Si", "6h", 0.1755, 0.4061, 0.25], ["N", "2c", "1/3", "2/3", 0.25], ["N", "6h", 0.3303, 0.2991, 0.25]], "relaxed_in": "r²SCAN", "starting_structure": "a measured one from the Crystallography Open Database"}, "values": {"host_band_gap_eV": 5.77, "stable_charges": [2, 1, 0, -1, -2], "transition_levels": [{"charges": "+2/+1", "above_valence_band_eV": 0.38, "below_conduction_band_eV": 5.39}, {"charges": "+1/0", "above_valence_band_eV": 0.99, "below_conduction_band_eV": 4.78}, {"charges": "0/-1", "above_valence_band_eV": 3.58, "below_conduction_band_eV": 2.19}, {"charges": "-1/-2", "above_valence_band_eV": 4.93, "below_conduction_band_eV": 0.84}], "formation_energy_with_fermi_level_at_valence_band_top_eV": {"+2": 1.6, "+1": 1.98, "0": 2.97, "-1": 6.54, "-2": 11.47}, "formation_energy_with_fermi_level_in_mid_gap_eV": 2.97, "growth_for_these_energies": {"favours_the_defect": "most", "chemical_potentials_from_elements_at_0_K_eV": {"B": -0.51, "N": -2.25}, "in_equilibrium_with": ["elemental Si", "solid BN from the Materials Project"]}, "unpaired_electrons": {"+2": 2, "+1": 1, "0": 0, "-1": 1, "-2": 0}, "capture_of_a_carrier": {"charge_before": -1, "captures": "hole", "zero_phonon_line_eV": 3.58, "relaxation_energy_eV": 0.95, "mean_phonon_energy_meV": 76, "huang_rhys_factor": 12.5, "classical_barrier_to_nonradiative_capture_eV": 1.8, "emission_peak_if_radiative_eV": 2.62, "emission_width_at_300_K_eV": 0.67}}, "ground_state": {"method": "r²SCAN", "program": "our DFT code", "energy_above_hull_meV_per_atom": 0, "magnetic_order": "none"}, "notes_on_the_results": {"notes": ["Charges from +2 to −2 were calculated, in a supercell of 84 atoms whose images lie 9.6 Å apart. There, at one mean-value k-point, away from Γ, VASP relaxed 65 defect structures with PBEsol, and then, with r²SCAN, the best at each charge that the defect held. A relaxation stops, often at its first step in the second functional, once it is predicted to gain under 4 meV more in the first or 8 meV in the second, and that gain is counted. One that runs out of steps may have up to 50 meV left. The size correction (after Kumagai and Oba) uses a static permittivity of 7.7. Each of two sites of N had its own search through the charges. The numbers here are for the site N1, on which the defect costs least in r²SCAN, to within 0.05 eV, at a charge of 0.", "Aligned by the mean electrostatic potential, HSE06's valence-band top lies 0.68 eV below r²SCAN's, and its conduction-band bottom 0.11 eV above r²SCAN's, whose gap is 4.98 eV with the supercell's settings. Unless it is said below, a deep level stays put while those edges move, so its depth changes by that edge's shift.", "With r²SCAN, VASP also relaxed the states that are stable or nearly so in a larger supercell, of 168 atoms whose images lie 13.2 Å apart, and corrected them likewise. That changed their energies by +0.09 eV at +2, +0.09 eV at +1, +0.11 eV at 0, +0.04 eV at −1 and +0.06 eV at −2. The results include those changes, while the structures, the relaxation that follows a capture and any other state's energy are the first cell's. Counting from the valence-band top, the first cell alone gave (+2/+1) at 0.37 eV; (+1/0) at 0.97 eV; (0/−1) at 3.65 eV; (−1/−2) at 4.90 eV. A still larger cell might move the formation energy by up to as much again, either way.", "At a charge of −2, it has 3 Si at 1.79 Å, where N had 3 Si at 1.73 Å. At a charge of −1, with one unpaired electron and 60% of the atoms' spin on one B, it has 3 Si at 1.84 Å, where N had 3 Si at 1.73 Å. At a charge of 0, it has 1 N at 1.75 Å and 3 Si at 1.94 Å, where N had 3 Si at 1.73 Å, and lies 0.7 Å off the site. At a charge of +1, with one unpaired electron and 38% of the atoms' spin on one B, it has 1 N at 1.67 Å and 2 Si at 1.97 to 2.02 Å, where N had 3 Si at 1.73 Å (of which 1 Si is now 2.07 Å away), and lies 0.7 Å off the site. At a charge of +2, with two unpaired electrons and 39% of the atoms' spin on one B, it has 1 N at 1.59 Å, where N had 3 Si at 1.73 Å (of which 3 Si are now 2.12 Å away), and lies 0.8 Å off the site.", "At a charge of −1 the defect can capture a hole from the valence-band top, which frees 3.58 eV. The atoms then move, by 3.1 amu^½ Å in mass-weighted distance, and give 0.95 eV to phonons, so the emission peaks at 2.62 eV. Of that relaxation, 0.24 eV is the correction for the cell's size, mostly for the ions' polarisation beyond it. The motion and its forces are only those within the cell. By the forces that set off that motion, the phonons' mean energy is 76 meV, and so the Huang–Rhys factor is 13. That makes the band 0.63 eV wide at half its height in the cold, and 0.67 eV at 300 K. The two states' parabolas cross 1.8 eV up, which is the classical barrier to capture without light. Any error in HSE06's gap passes into these energies. Stiff modes rule the phonons' mean energy, so the Huang–Rhys factor is a lower bound. The hole is taken from its band's edge, though by this method it first traps itself in this crystal, by 0.16 eV, which would lower the zero-phonon line by as much. In our tests in GaN, this method's emission peaks were 0.15 to 0.9 eV too low.", "The levels on the other site are only for information, and are from r²SCAN's energies in the first supercell, counted from HSE06's valence-band top. On N2 it costs 0.53 eV more in mid-gap, and has (+4/+3) at 0.37 eV; (+3/0) at 0.43 eV; (0/−1) at 2.65 eV; (−1/−2) at 3.86 eV.", "N₂ is taken as no richer than at 1000 K and 1 bar, and all else is at 0 K. With the Fermi level less than 0.03 eV below the conduction-band bottom its energy is below zero, so it would form until it had pushed the Fermi level back.", "The level (+2/+1) lies inside r²SCAN's own valence band, and would leave the gap if it moved with that edge to HSE06's. Each charge's spin was chosen at a k-point that splits degenerate levels, and in PBEsol unless another came close there, so a higher one may be the true one. Only the nearest neighbours are listed, so longer bonds may be left out. An element's sites are numbered in the order in which the structure lists them. HSE06 often makes so wide a gap too narrow, by a few tenths of an eV or, in the widest, by over 2 eV, so levels may lie further from one edge or both than is given, and one just inside the true gap may be missed. The edges' error also passes into the formation energies of charged states, and of those with a shallow or localised carrier.", "The functionals r²SCAN, HSE06 and DD-RSH-CAM agree that this defect can turn positive (a donor level) or negative (an acceptor level), and that it is stable at a charge of +2, +1, 0, −1 and −2. A level counts here however deep it is, and needn't dope the crystal. Of the levels that can be compared, (+2/+1) differs most: r²SCAN, HSE06 and DD-RSH-CAM put it 7%, 4% and 14% of the way up their gaps, and differ by 10% of the gap. These results aren't independent: each hybrid starts from r²SCAN's structures and spins and tries no other charge, and r²SCAN takes HSE06's band edges."]}, "run_times": {"this_property": ["Our DFT code, r²SCAN single point (14 atoms, 72 k-points): 5 s on 4 vCPUs (AMD EPYC).", "Our DFT code, HSE06 single point with band energies (14 atoms, 63 k-points, bands at 6 k-points): 34 s on 16 vCPUs (AMD EPYC).", "Our DFT code, r²SCAN single point with band energies (14 atoms, 160 k-points, bands at 4 k-points): 6 s on 4 vCPUs (AMD EPYC).", "Our DFT code, r²SCAN DFPT Γ-point phonons, permittivity and Born charges with their ground state (14 atoms, 72 k-points, further k-points of its own for the field's response): 18 s on 16 vCPUs (AMD EPYC).", "pydefect, finite-size charge corrections, 66 runs: 2 to 4 s each on 4 vCPUs, summing to 2.5 min.", "Its runs, timed or not, include those on the perfect crystal, and any on an element, but not those behind its hull of competing phases."]}}